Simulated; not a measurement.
{"formula": "ZrP", "space_group": "P6_3/mmc", "property": "dilute substitutional solute", "of": {"solute": "Cu"}, "method": {"name": "r²SCAN supercell, relaxed in a fixed cell and corrected for its strain", "program": "dft", "known_error": "In pure non-magnetic metals, plain r²SCAN missed 22 measured heats of solution by 0.13 eV on average and up to 0.5, 32 changes of volume by 0.6 Å³ and up to 3.8, with transition metals' the worst, and 18 bindings with a vacancy by 0.07 eV and up to 0.2, and all three heats at saturation were 0.3 to 0.7 eV too high; no compound was checked."}, "notes": ["One atom of Cu took the place of one of Zr or P in a supercell of 56 atoms that repeats every 9.8 Å, and the atoms were relaxed in the fixed cell. Each of three unlike sites was calculated.", "An element's sites are numbered in the order in which the structure lists them."], "caution": "The crystal's structure or ground state is in some doubt; see the notes after the results.", "values": {"replaces": "Zr", "heat_of_solution_from_its_element_eV": 0.56, "chemical_potential_of_the_replaced_atom_for_that_heat_from_its_element_eV": -2.98, "heat_of_solution_at_saturation_eV": 0.87, "change_of_volume_Å3_per_solute_atom": 1.4, "strongest_binding_with_a_neighbouring_vacancy_that_is_not_rare_at_that_chemical_potential_eV": -0.09, "that_vacancy_is_of": "Zr"}, "structure": {"cell": {"a": 3.71, "c": 12.558}, "sites": [["Zr", "4f", "1/3", "2/3", 0.616], ["P", "2a", 0, 0, 0], ["P", "2c", "1/3", "2/3", 0.25]], "relaxed_in": "r²SCAN", "starting_structure": "a calculated one from the Materials Project"}, "ground_state": {"method": "r²SCAN", "program": "dft", "energy_above_hull_meV_per_atom": 0, "magnetic_order": "none"}, "notes_on_the_results": {"notes": ["Its heat of solution on Zr is 0.56 eV, counted from fcc Cu (space group Fm-3m). That is for the growth of the host that favours the solute most, with a chemical potential, counted from the element at 0 K, of −2.98 eV for Zr, in equilibrium with solid ZrP₂ from the Materials Project. The heat would be 1.01 eV on P1 and 1.24 eV on P2, in the growth that favours each. So those differences needn't be site preferences. The Cu prefers the site of Zr to that of P1 by 2.72 eV where the host is grown poorest in Zr, and the site of P1 to that of Zr by 1.82 eV where it is poorest in P. At saturation the heat on Zr is 0.87 eV, with chemical potentials, counted from the elements at 0 K, of −0.31 eV for Cu and −2.98 eV for Zr, in equilibrium with solid ZrP₂ from the Materials Project and solid ZrCu₂P₂ from the Materials Project. The higher the heat at saturation, the less dissolves.", "With the Cu on Zr, relaxing moves the nearest atoms: 6 P by between 0.07 Å inwards and 0.09 Å outwards. The Cu ends 1.17 Å off the site, and as nearest neighbours has 3 P at 2.24 to 2.28 Å. By the cell's stress and the host's bulk modulus, each atom of Cu would swell the crystal by 1.4 Å³, or 7% of a mean atom's volume. The Cu has next to no moment.", "On P1 the Cu would change the volume by +1.4 Å³, and has 6 Zr at 2.64 Å. On P2 it would change the volume by +1.8 Å³, and has 6 Zr at 2.78 Å.", "Its binding energy with a vacancy of Zr at 3.37 Å is −0.09 eV, so they repel. There the Cu, which is on Zr, moves 1.67 Å towards the empty site, which is 50% of the way. With other neighbours it is 0.69 eV for P2 at 2.72 Å, 0.63 eV for P1 at 2.59 Å, −0.11 eV for Zr at 3.71 Å and −0.53 eV for Zr at 3.62 Å. Each is counted from the solute and the vacancy in cells of their own, with every cell corrected for its strain. A lone vacancy takes 0.92 eV on Zr, 3.79 eV on P2 and 4.03 eV on P1, in the growth for which the heat of solution is given. A kind that takes over 0.3 eV more than the cheapest is rare, and its binding doesn't count.", "No site between the atoms was calculated. Each cell was relaxed again after the Cu, or a lone vacancy's neighbour, had been pushed 0.3 Å off its place, so that no symmetry could hold it. That lowered the cell's energy by 0.20 eV for the lone Cu on Zr, and the results above are for that form. A lower form may still have been missed. Zero-point motion and the entropy of vibrations are left out.", "The remaining notes are on the crystal's structure and ground state.", "Learned potentials relaxed some other structures of this formula and put them higher, and DFT didn't calculate them, so one may still be lower."]}, "run_times": {"this_property": ["Choice of a supercell: 2 s on 16 vCPUs (AMD EPYC).", "r²SCAN single point, 3 runs (8 atoms, 1,260 k-points): 18 to 19 s each on 4 vCPUs (AMD EPYC), summing to 55 s.", "r²SCAN single point, 29 runs: from 32 s (56 atoms, 3×3×3 k-mesh, spin-polarised) to 4.2 min (55 atoms, 180 k-points) on 16 vCPUs (AMD EPYC), summing to 48 min.", "r²SCAN relaxation in a fixed cell, 34 runs (3×3×3 k-mesh): from 16 s (56 atoms, 4 steps) to 2.4 min (55 atoms, 9 steps) on 16 vCPUs (AMD EPYC), summing to 33 min.", "Together these used 22 vCPU-hours.", "Its runs, timed or not, include those on the perfect crystal, but not any shared ones behind its elements' energies and its competing phases."]}}